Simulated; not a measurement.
{"title": "B(C₂H₅)₂* → BC₂H₅* + H* + C₂H₄(g), at the two atoms of one dimer (Ge–B(C₂H₅)₂ and Ge–H) on Si(001)-2×1, with its top layer of Ge", "sort": "β-hydride elimination", "process": "epitaxy on Si from the vapour, or its doping, pretreatment or contamination", "equation": "B(C₂H₅)₂* → BC₂H₅* + H* + C₂H₄(g)", "surface": "Si(001)-2×1, with its top layer of Ge: rows of dimers, eight to a cell. It is clean but for the reacting site. The site is the two atoms of one dimer (Ge and Ge), of which the first bears B(C₂H₅)₂ and the second H. In the equation, * marks a group on the surface.", "series": [{"series": "β-hydride elimination, as the reaction changes (crystal: Si; face: (001)-2×1; cover of the other sites: none; site: the two atoms of one dimer; other atom's group: H; top layers: with its top layer of Ge)", "what_changes": "the reaction", "here": "B(C₂H₅)₂* → BC₂H₅* + H* + C₂H₄(g), at the two atoms of one dimer (Ge–B(C₂H₅)₂ and Ge–H)"}, {"series": "β-hydride elimination, as the top layers change (reaction: B(C₂H₅)₂* → BC₂H₅* + H* + C₂H₄(g); crystal: Si; face: (001)-2×1; cover of the other sites: none; site: the two atoms of one dimer; other atom's group: H)", "what_changes": "the top layers", "here": "with its top layer of Ge, at the two atoms of one dimer (Ge–B(C₂H₅)₂ and Ge–H)"}], "method": {"slab": "The slab has 7 atomic layers, and was built at the bulk's r²SCAN+rVV10 lattice constants. Its lowest two layers are held, as is the underside's ending of H. The top's reconstruction and cover were chosen, and weren't tested against others. For this record DFT relaxed all but the 64 held atoms of the slab's 160 (BGe₁₆Si₉₆C₄H₄₃), in a periodic cell of 15.37 by 15.37 Å at 90° (2.36 nm²) that is 27.5 Å high.", "dft": "Plane-wave PAW DFT in our DFT code, with a cutoff of 510 eV (around which the plane waves fade out), the single k-point (0.25, 0.25), Gaussian smearing of 0.02 eV and a dipole correction. Each gas is one molecule in a box, at the same cutoff. Structures were converged on r²SCAN+rVV10's own forces, to 0.03 eV/Å unless a doubt says otherwise, by our optimiser, in which a learned potential only chooses the next point. Each energy is then a single point with a search for lower electronic states, magnetic ones included. The values in HSE06-D3(BJ), rev-vdW-DF2 and RPBE are such single points on r²SCAN+rVV10's structures, and not those methods' own minima or saddles. RPBE has no dispersion term, so can put a state that dispersion binds, as it does a large adsorbed molecule, far too high.", "search": "Paths were searched with the potential PET-MAD (PET-MAD-S 1.6, learned from r²SCAN without spin), with D3(BJ) added. From 6 choices of reacting atoms it relaxed 137 poses with the bonds half made, tried to climb from 17 of them to saddles, and drove the bonds from 10 other starts, and found 7 paths, repeats included. The choices were of these sorts: the group's β H atom goes to a surface Ge atom that is two bonds from its site; the group's β H atom goes to a surface Ge atom that is three or more bonds from its site. 4 of the lowest paths were then tried in DFT. The record gives one that runs downhill from the gas if there is one, and otherwise the lowest, preferring those without side reactions. Each saddle has a negative curvature in DFT, and was followed down on both sides. A lower path, or another reaction altogether, may exist.", "zero_point_terms": "They are harmonic, from the vibrations of 16 atoms at and around the reacting bonds, with all the others held. Each is for r²SCAN+rVV10's own states, and needn't suit a method whose value is between others. ", "warnings": "The optimiser's points go through the program's interface for dynamics, which can warn of a trajectory's energy whenever the search jumps to an unrelated structure. A real change of electronic state at a given structure shows against its single point, and is then listed as a doubt."}, "known_errors": ["Too few measurements were found to check this sort of step. Against 2 barriers to ethylene's leaving from ethyl groups on Si(001), with and without Ge, with zero-point terms added and the lowest of our mechanisms for each, r²SCAN+rVV10 was off by 0.06 eV on average (3% of their mean size), and too high in 1. On the same structures the error was 0.17 eV (9%) in HSE06-D3(BJ), 0.16 eV (8%) in rev-vdW-DF2, 0.59 eV (31%) in RPBE. Both references rest on desorption peaks with an assumed prefactor, and are uncertain by about 15%.", "In 94 random steps of this kind, a second search with two to four times the tries found a path more than 0.1 eV lower, or one with no barrier, in 6, where barriers averaged 1.0 eV. Six slower ones hadn't ended, and neither search can find a mechanism that wasn't among its routes.", "On our structures, mostly of non-metals, VASP's single points repeated 133 of r²SCAN+rVV10's barriers to 0.008 eV on average (1% of their mean size), and 159 reaction energies to 0.012 eV (1%). A finer k-mesh moved such values by under 0.01 eV on average (under 1%), and by 0.17 eV at most.", "Energies are electronic ones, extrapolated to no smearing, with no zero-point, thermal or entropy terms and no spin–orbit coupling. They hold for this slab and coverage, and the slab's size wasn't varied for this case."], "doubts": ["Some of these results are doubtful; see the notes after them."], "reacting_bonds": {"site_and_mechanism": "the group's β H atom goes to a surface Ge atom that is three or more bonds from its site", "bonds_to_form": ["H150–Ge10"], "bonds_to_break": ["C148–H150"], "bonds_free_to_break_or_stay": ["B146–C148", "B146–C147"]}, "outcome": "One saddle was found on the path. The path's largest rise is from the surface before the step to the products apart.", "values": [{"quantity": "barrier, for a part of the step", "definition": "The energy of the saddle less that of the surface before the step.", "eV": {"r²SCAN+rVV10": 1.58, "HSE06-D3(BJ)": 1.77, "rev-vdW-DF2": 1.79, "RPBE": 1.97}, "agreement": "The slab's 3 methods with dispersion span 0.21 eV, or 13% of r²SCAN+rVV10's value.", "zero_point_term_to_add_eV": {"r²SCAN+rVV10": -0.2}}, {"quantity": "reverse barrier, for a part of the step", "definition": "The energy of the saddle less that of the path's end.", "eV": {"r²SCAN+rVV10": 0.23, "HSE06-D3(BJ)": 0.24, "rev-vdW-DF2": 0.19, "RPBE": 0.29}, "agreement": "The slab's 3 methods with dispersion span 0.05 eV, or 22% of r²SCAN+rVV10's value.", "zero_point_term_to_add_eV": {"r²SCAN+rVV10": -0.04}}, {"quantity": "largest rise", "definition": "Each method's own largest rise from one state to a later one, between the reactants and the products, among the states that it calculated. In r²SCAN+rVV10 it's from the surface before the step to the products apart.", "eV": {"r²SCAN+rVV10": 2.44, "HSE06-D3(BJ)": 2.64, "rev-vdW-DF2": 2.29, "RPBE": 2.1}, "agreement": "The slab's 3 methods with dispersion span 0.35 eV, or 14% of r²SCAN+rVV10's value.", "zero_point_term_to_add_eV": {"r²SCAN+rVV10": -0.23}}, {"quantity": "reaction energy", "definition": "The energy of the products apart less that of the surface before the step. It's negative where the step releases energy. The surface after was relaxed from this path's end, and may not be in its lowest form.", "eV": {"r²SCAN+rVV10": 2.44, "HSE06-D3(BJ)": 2.64, "rev-vdW-DF2": 2.29, "RPBE": 2.1}, "agreement": "The slab's 3 methods with dispersion agree on the sign, and span 0.35 eV, or 14% of r²SCAN+rVV10's value. RPBE, without dispersion, has the same sign as r²SCAN+rVV10.", "zero_point_term_to_add_eV": {"r²SCAN+rVV10": -0.23}}, {"quantity": "reaction energy to the lowest product found", "definition": "The same equation's energy, to the lowest product of a separate search over sites and conformers, which was built by rule and relaxed by DFT. No path to that product was calculated. This case's series take this value. Its route or site, before it relaxed: the group's B atom bridges to a Ge atom of the next dimer along the row, and the β H atom takes that dimer's other atom. In it Ge15 is bonded to B146, Si31, Ge16 and Si27; Ge16 is bonded to H150, Si28, Si32 and Ge15; B146 is bonded to C154, Ge11, Ge15 and Si27; H150 is bonded to Ge16.", "eV": {"r²SCAN+rVV10": 1.59, "HSE06-D3(BJ)": 1.77, "rev-vdW-DF2": 1.61, "RPBE": 1.48}, "agreement": "The slab's 3 methods with dispersion agree on the sign, and span 0.18 eV, or 11% of r²SCAN+rVV10's value. RPBE, without dispersion, has the same sign as r²SCAN+rVV10."}, {"quantity": "reaction energy before anything leaves", "definition": "The energy of the path's end less that of the surface before the step.", "eV": null, "withheld_because": ["At the path's end what is to leave hasn't yet parted from its centre, so that state isn't the product."]}, {"quantity": "desorption energy of what leaves", "definition": "The energy of the products apart less that of the path's end. It includes the surface's relaxation afterwards, and no barrier to it was searched for.", "eV": null, "withheld_because": ["At the path's end what is to leave hasn't yet parted from its centre, so that state isn't the product."]}], "notes": ["No rate is given, since the barrier or the vibrations that were calculated don't support one.", "RPBE's values are less sure, since the program warned of the path's end (changed order)."], "states": {"about": "All of these are r²SCAN+rVV10's, unless a key names another method. An atom's number is its place in the cell, and a bonded neighbour is any atom within about 1.3 times the sum of the covalent radii, which at a saddle can be a mere contact. Energies count from the surface before the step, with any arriving gas far away. An imaginary wavenumber is from DFT's curvature along a direction that the optimiser's model gave, so its size is a lower limit. Stiff vibrations are the harmonic ones above 1300 cm⁻¹, of the atoms around the reacting bonds alone. Bader's charges are left out where their basins were doubtful, and on a slab with covalent bonds between like atoms, where their signs can mislead. Löwdin's are on another scale, and are too positive by the electrons that their orbitals miss, as their mean shows. Atoms' moments are Hirshfeld's. A slab's gap and edges are those of the whole thin slab at its k-points, surface states and underside included, so they aren't the material's own. Those points omit Γ, so they can overstate even the slab's gap, and serve only to compare states. Where a molecule has no bound empty level, its LUMO is a state of its box. The dipole is the whole cell's, and is positive where its positive end is on top.", "in_order": [{"state": "the surface before the step", "is": "a minimum", "energy_eV": 0.0, "lengths_Å": {"H150–Ge10": 7.2, "C148–H150": 1.09, "B146–C148": 2.48, "B146–C147": 1.56}, "bonded_neighbours_Å": {"Ge10": "Si26 2.37, Si22 2.37, Ge9 2.51", "B146": "C147 1.56, C154 1.56, Ge11 2.07", "C147": "H153 1.10, H152 1.10, C148 1.55, B146 1.56", "C148": "H149 1.09, H151 1.09, H150 1.09, C147 1.55", "H150": "C148 1.09"}, "loewdin_charges_e": {"Ge10": 0.17, "B146": 0.23, "C147": -0.41, "C148": -0.42, "H150": 0.18, "mean of all atoms": 0.04}, "gap_eV": {"r²SCAN+rVV10": 0.9, "HSE06-D3(BJ)": 1.31}, "band_edges_from_the_vacuum_eV": {"r²SCAN+rVV10": {"highest_filled": -5.1, "lowest_empty": -4.21}, "HSE06-D3(BJ)": {"highest_filled": -5.28, "lowest_empty": -3.97}}, "dipole_e_Å": 0.24}, {"state": "the path's start", "is": "a minimum", "energy_eV": -0.02, "lengths_Å": {"H150–Ge10": 2.96, "C148–H150": 1.09, "B146–C148": 2.52, "B146–C147": 1.57}}, {"state": "the saddle", "is": "a saddle", "energy_eV": 1.58, "lengths_Å": {"H150–Ge10": 1.62, "C148–H150": 1.71, "B146–C148": 2.09, "B146–C147": 1.57}, "angles_deg": {"C148–H150–Ge10": 136}, "imaginary_wavenumber_per_cm": 812, "bonded_neighbours_Å": {"Ge10": "H150 1.62, Si22 2.39, Si26 2.39, Ge9 2.49", "B146": "C154 1.57, C147 1.57, Ge11 2.08", "C147": "H152 1.09, H153 1.09, C148 1.48, B146 1.57", "C148": "H149 1.08, H151 1.08, C147 1.48", "H150": "Ge10 1.62"}, "loewdin_charges_e": {"Ge10": 0.05, "B146": 0.13, "C147": -0.37, "C148": -0.26, "H150": 0.02, "mean of all atoms": 0.04}, "moments_muB": {"cell": 2.0, "Ge9": 0.54, "C148": 0.36, "Ge10": 0.18, "B146": 0.16}, "gap_eV": {"r²SCAN+rVV10": 0.63, "HSE06-D3(BJ)": 1.03}, "dipole_e_Å": 0.26}, {"state": "the path's end", "is": "a minimum", "energy_eV": 1.35, "lengths_Å": {"H150–Ge10": 1.53, "C148–H150": 2.74, "B146–C148": 1.8, "B146–C147": 1.67}, "bonded_neighbours_Å": {"Ge10": "H150 1.53, Si26 2.39, Si22 2.39, Ge9 2.49", "B146": "C154 1.57, C147 1.67, C148 1.80, Ge11 2.06", "C147": "H152 1.09, H153 1.09, C148 1.42, B146 1.67", "C148": "H151 1.08, H149 1.08, C147 1.42, B146 1.80", "H150": "Ge10 1.53"}, "loewdin_charges_e": {"Ge10": 0.04, "B146": 0.07, "C147": -0.31, "C148": -0.24, "H150": -0.02, "mean of all atoms": 0.04}, "moments_muB": {"cell": 0.0, "Ge9": 0.52, "C148": -0.3, "B146": -0.28, "C147": -0.15}, "gap_eV": {"r²SCAN+rVV10": 0.74, "HSE06-D3(BJ)": 1.07}, "dipole_e_Å": 0.26}, {"state": "the surface after the step", "is": "a minimum", "lengths_Å": {"H150–Ge10": 1.55}, "stiff_vibrations_per_cm": [1408, 2011, 2937, 3043], "bonded_neighbours_Å": {"Ge10": "H150 1.55, Si26 2.39, Si22 2.40, Ge9 2.58", "B146": "C154 1.54, Ge11 1.96, Si23 2.07", "H150": "Ge10 1.55"}, "loewdin_charges_e": {"Ge10": 0.02, "B146": -0.04, "H150": -0.04, "mean of all atoms": 0.04}, "gap_eV": {"r²SCAN+rVV10": 0.6, "HSE06-D3(BJ)": 0.92}, "band_edges_from_the_vacuum_eV": {"r²SCAN+rVV10": {"highest_filled": -5.02, "lowest_empty": -4.41}, "HSE06-D3(BJ)": {"highest_filled": -5.1, "lowest_empty": -4.19}}, "dipole_e_Å": 0.09, "other_bonds_since_the_reactants": "Si23–B146 formed"}, {"state": "the leaving gas", "is": "a molecule of C₂H₄", "stiff_vibrations_per_cm": [1382, 1472, 1685, 3120, 3138, 3196, 3225], "bonded_neighbours_Å": {"C147": "H152 1.08, H153 1.08, C148 1.32", "C148": "H149 1.08, H151 1.08, C147 1.32"}, "loewdin_charges_e": {"C147": -0.29, "C148": -0.29, "mean of all atoms": 0.04}, "homo_lumo_gap_eV": {"r²SCAN+rVV10": 6.24, "HSE06-D3(BJ)": 7.1}}]}, "structures": {"about": "Positions in Å of the reacting groups and the atoms that hold them, with the vacuum along +z. The slab is periodic in its plane, so two bonded atoms may be printed a cell apart. The minima and saddles are r²SCAN+rVV10's.", "the path's start": "Ge9 0.53 7.68 15.41; Ge10 2.91 7.69 14.60; Ge11 8.40 7.71 15.12; Si22 3.76 5.64 13.77; Si26 3.77 9.74 13.79; B146 7.45 7.82 16.96; C147 6.16 8.69 17.09; C148 4.95 7.75 17.24; H149 5.00 7.16 18.16; H150 4.02 8.33 17.27; H151 4.89 7.04 16.41; H152 6.22 9.32 17.99; H153 5.99 9.37 16.24; C154 8.04 7.06 18.19", "the saddle": "Ge9 0.73 7.69 15.00; Ge10 3.23 7.69 14.96; Ge11 8.44 7.70 15.14; Si22 3.75 5.67 13.78; Si26 3.76 9.71 13.80; B146 7.59 7.88 17.03; C147 6.20 8.62 17.07; C148 5.59 7.28 16.90; H149 5.36 6.67 17.77; H150 3.99 7.59 16.39; H151 5.75 6.72 15.98; H152 5.93 9.07 18.02; H153 5.99 9.29 16.23; C154 8.32 7.30 18.29", "the path's end": "Ge9 0.73 7.69 14.98; Ge10 3.22 7.69 14.98; Ge11 8.46 7.69 15.14; Si22 3.75 5.68 13.81; Si26 3.75 9.70 13.80; B146 7.77 7.77 17.08; C147 6.27 8.46 17.34; C148 6.14 7.04 17.32; H149 6.17 6.47 18.23; H150 3.62 7.69 16.46; H151 5.79 6.53 16.43; H152 6.25 8.97 18.30; H153 5.90 9.03 16.49; C154 8.77 7.54 18.27"}, "notes_on_the_results": {"doubts": ["B146–C147 is still whole at the path's end. No saddle was sought for its breaking, so the saddles given are those of other parts of the step.", "The total spin changes between the path's start and the saddle. The crossing between the spin states wasn't calculated, and may lie higher or slow the step.", "The total spin changes between the saddle and the path's end. The crossing between the spin states wasn't calculated, and may lie higher or slow the step.", "This path's product lies 0.8 eV above the lowest that was found in r²SCAN+rVV10, so the rise to it is this path's alone, and the step's may be far lower."]}, "run_times": ["relaxations with the learned potential PET-MAD and D3(BJ) (160 atoms): 101 s on 8 vCPUs (AMD EPYC).", "r²SCAN+rVV10 relaxation in our DFT code, with the learned potential PET-MAD choosing the steps, 9 runs (154 to 160 atoms): 77 to 1,263 s each on 16 vCPUs (AMD EPYC, Intel Xeon).", "r²SCAN+rVV10 single point in our DFT code, with a search for lower electronic states, 15 runs (154 to 160 atoms): 145 to 718 s each on 16 vCPUs (AMD EPYC, Intel Xeon, Intel Xeon 6975P-C).", "search for the step's paths with the learned potential PET-MAD and D3(BJ) (160 atoms): 1,877 s on 16 vCPUs (Intel Xeon).", "r²SCAN+rVV10 search for saddles and their ends in our DFT code, with the learned potential PET-MAD choosing the steps, 2 runs (160 atoms): 2,733 to 6,712 s each on 16 vCPUs (AMD EPYC, Intel Xeon).", "search for the lowest product with the learned potential PET-MAD and D3(BJ) (160 atoms): 558 s on 16 vCPUs (AMD EPYC).", "r²SCAN+rVV10 relaxation of a molecule in our DFT code, with the learned potential PET-MAD choosing the steps (6 atoms): 44 s on 8 vCPUs (Intel Xeon).", "r²SCAN+rVV10 single point of a molecule in our DFT code, with a search for lower electronic states (6 atoms): 34 s on 8 vCPUs (AMD EPYC 9755).", "rev-vdW-DF2 single point in our DFT code, with a search for lower electronic states, 2 runs (154 to 160 atoms): 111 to 251 s each on 16 vCPUs (AMD EPYC, Intel Xeon).", "RPBE single point in our DFT code, with a search for lower electronic states, 2 runs (154 to 160 atoms): 81 to 124 s each on 16 vCPUs (AMD EPYC).", "HSE06-D3(BJ) single point in our DFT code, with a search for lower electronic states, 2 runs (154 to 160 atoms): 28 to 36 s each on one H100.", "rev-vdW-DF2 single point of a molecule in our DFT code, with a search for lower electronic states (6 atoms): 14 s on 8 vCPUs (AMD EPYC 9755).", "RPBE single point of a molecule in our DFT code, with a search for lower electronic states (6 atoms): 7 s on 8 vCPUs (AMD EPYC 9755).", "HSE06-D3(BJ) single point of a molecule in our DFT code, with a search for lower electronic states (6 atoms): 14 s on 8 vCPUs (AMD EPYC 9755).", "rev-vdW-DF2 single points on 3 structures in our DFT code, with a search for lower electronic states (160 atoms): 1,164 s on 16 vCPUs (Intel Xeon).", "RPBE single points on 3 structures in our DFT code, with a search for lower electronic states (160 atoms): 788 s on 16 vCPUs (Intel Xeon).", "HSE06-D3(BJ) single points on 3 structures in our DFT code, with a search for lower electronic states (160 atoms): 108 s on one H100.", "r²SCAN+rVV10 force constants by finite differences in our DFT code, 4 runs (154 to 160 atoms): 3,409 to 18,053 s each on 16 vCPUs (AMD EPYC, Intel Xeon).", "r²SCAN+rVV10 force constants by finite differences in our DFT code (6 atoms): 101 s on 8 vCPUs (AMD EPYC 9755)."]}